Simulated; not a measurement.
{"formula": "C13H9ClF5N", "space_group": "Pc", "property": "effective masses", "method": {"name": "r²SCAN+rVV10 without spin–orbit coupling or phonons, as the bare bands' conductivity masses, averaged over each edge's carriers at 300 K", "program": "The DFT code and BoltzTraP2 26.3.1"}, "notes": ["A carrier's mass is the harmonic mean over directions.", "The distance to the next band is the least at one k-point, among the states within 0.1 eV of the edge.", "A density-of-states mass gives the effective density of states at 300 K, and can lie under the conductivity mass where a band isn't parabolic.", "Values are capped at 50 mₑ. A heavier mass is only rough, and the interpolation's noise can make it far too light.", "Coordinates of k are in the reciprocal axes of the conventional cell.", "The remaining notes are on the crystal's structure and ground state.", "In a crystal of molecules, the gap in r²SCAN+rVV10 was typically 35 to 45% narrower than by G₀W₀ in our tests."], "caution": "Some of these results are doubtful; see the notes after them.", "structure": {"cell": {"a": 11.468, "b": 7.446, "c": 7.578, "beta": 101.92}, "sites": [["C", "2a", 0, 0.1225, 0], ["C", "2a", -0.0108, 0.3296, 0.2411], ["C", "2a", 0.0535, 0.2078, 0.1596], ["C", "2a", 0.2415, 0.2666, 0.7667], ["C", "2a", 0.2904, 0.3682, 0.917], ["C", "2a", 0.3139, 0.151, 0.6944], ["C", "2a", 0.4105, 0.3525, 0.9946], ["C", "2a", 0.4332, 0.1368, 0.775], ["C", "2a", 0.485, 0.2368, 0.9255], ["C", "2a", 0.613, 0.2092, 0.0128], ["C", "2a", 0.8198, 0.2821, 1.0023], ["C", "2a", 0.882, 0.1591, 0.9196], ["C", "2a", 0.8715, 0.367, 0.1622], ["H", "2a", 0.0495, 0.0267, 0.9371], ["H", "2a", 0.0298, 0.3957, 0.3658], ["H", "2a", 0.1458, 0.1792, 0.2209], ["H", "2a", 0.6298, 0.2474, 0.1548], ["H", "2a", 0.6379, 0.0688, 1.0019], ["H", "2a", 0.6773, 0.2975, 0.784], ["H", "2a", 0.6778, 0.4575, 0.9443], ["H", "2a", 0.8396, 0.0945, 0.7944], ["H", "2a", 0.8204, 0.4621, 0.2231], ["N", "2a", 0.6949, 0.32, 0.9243], ["Cl", "2a", 0.657, 0.2846, 0.5079], ["F", "2a", 0.1267, 0.2811, 0.6913], ["F", "2a", 0.2214, 0.4814, 0.986], ["F", "2a", 0.268, 0.0537, 0.5483], ["F", "2a", 0.4527, 0.4494, 0.1416], ["F", "2a", 0.4995, 0.0196, 0.7069]], "relaxed_in": "r²SCAN+rVV10", "starting_structure": "a measured one from the Crystallography Open Database"}, "values": {"electron_mass_mₑ": 1.9, "electron_masses_by_direction_mₑ": {"at 5° from c": 1.4, "along b": 1.4, "at 5° from the normal to the bc plane": 6.4}, "electron_density_of_states_mass_mₑ": 1.7, "effective_density_of_conduction_states_at_300_K_per_cm3": 5.5e+19, "conduction_bottom_at": "Γ", "distance_to_the_next_conduction_band_eV": 0.04, "hole_mass_mₑ": 32, "hole_masses_by_direction_mₑ": {"along c": 21, "along b": 22, "normal to the bc plane": "over 50"}, "hole_density_of_states_mass_mₑ": 20, "effective_density_of_valence_states_at_300_K_per_cm3": 2.2e+21, "valence_top_at": "zone-boundary point k = (0.5, 0, 0)", "distance_to_the_next_valence_band_eV": 0.0}, "ground_state": {"method": "r²SCAN+rVV10", "program": "dft", "energy_above_hull_meV_per_atom": 315, "magnetic_order": "none"}, "notes_on_the_results": {"notes": ["The valence band comes within 0.02 eV of its top at Γ too.", "Holes, whose edge lies at the zone-boundary point k = (0.5, 0, 0): 21.1 mₑ along c, 21.8 along b and 590 normal to the bc plane, with a harmonic mean of 31.6. Their band comes within 0.02 eV of that edge at Γ, where the gap counts as direct. Their density-of-states mass, with all bands and valleys, is 19.8 mₑ. At the edge's own wavevector, the next band lies 0.07 eV lower. Among the states within 0.1 eV of the edge, that vertical distance falls to zero.", "HSE06 puts the valence top at zone-boundary point k = (0.5, 0.5, 0), so the holes' masses may differ from these."], "on_the_method": {"known_error": "We have no test on crystals of molecules or on bands as narrow as its holes', whose masses depend strongly on the functional, and whose real carriers often hop as small polarons."}}, "run_times": {"this_property": ["r²SCAN+rVV10 single point with band energies, 6 runs (58 atoms, 18 k-points): from 12 s (bands at 1 k-point) to 2.5 min (bands at 320 k-points) on 16 vCPUs, summing to 7.8 min.", "BoltzTraP2, band interpolation and Boltzmann transport (58 atoms, 14 bands, 478 irreducible k-points): 4 s on 4 vCPUs (AMD EPYC).", "Together these used 2.1 vCPU-hours."]}}